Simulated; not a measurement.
{"series": "Responses to fields and strains: ZrO2 with 2 X on cation sites, in a cell of 32 formula units, as a (111) film at -2% strain", "what_changes": "the element X", "about": "These values are gathered from the members' own records, and the series may have further members that aren't given here. A pair of members is compared in the methods that have both. The methods disagree on it if two put it in opposite orders, each by more than any stated margin, and it's otherwise too close to tell if one is within that margin. Signs are counted likewise. A percentage is null where the mean size is within the margin. Agreement between methods doesn't show that they're right.", "quantities": [{"quantity": "the polar phase's static permittivity normal to the film", "methods_and_checks": ["DFT, for one domain at 0 K, from structures that the learned potential PET-MAD proposed. Each functional has its own relaxations. Against measurements, the static permittivity of stress-free cells in r²SCAN+rVV10 had errors of −31 to +145% (8 values) in HfO2 and its alloys and −11 to +27% (6 values) in ZrO2 and its alloys."], "members": [{"member": "Si", "note": "In every method the polar cell lies 26 to 30% of the way from the pure phase to the tetragonal phase, so its piezoelectric constants can be far from an undistorted one's. The polar phase's ions don't respond linearly to fields of ±1 MV/cm in r²SCAN+rVV10, so its linear values may hold only for much smaller ones.", "r²SCAN+rVV10": 33.6, "r²SCAN": 33.6}, {"member": "Ge", "r²SCAN+rVV10": 30.6, "r²SCAN": 33.6, "PBEsol": 32.2, "LDA": 28.6}, {"member": "Ce", "r²SCAN+rVV10": 26.6, "r²SCAN": 27.6, "PBEsol": 28.1, "LDA": 26.2}, {"member": "Ti", "r²SCAN+rVV10": 26.9, "r²SCAN": 27.9, "PBEsol": 28.2, "LDA": 26.2}, {"member": "Sn", "r²SCAN+rVV10": 24.4, "r²SCAN": 25.2, "PBEsol": 25.8, "LDA": 24.0}], "agreement": {"margin": 0.3, "all methods": {"on_each_member's_sign": {"agree": 5, "disagree": 0}, "on_each_pair's_order": {"agree": 8, "disagree": 0, "too_close_to_tell": 2}}, "r²SCAN against r²SCAN+rVV10": {"on_each_member's_sign": {"agree": 5, "disagree": 0}, "on_each_pair's_order": {"agree": 8, "disagree": 0, "too_close_to_tell": 2}, "mean_difference": 1.16, "mean_absolute_difference_as_percent_of_the_mean_size": 4.1, "mean_absolute_difference_in_changes_between_members_as_percent_of_their_mean_size": 27.7}, "PBEsol against r²SCAN+rVV10": {"on_each_member's_sign": {"agree": 4, "disagree": 0}, "on_each_pair's_order": {"agree": 5, "disagree": 0, "too_close_to_tell": 1}, "mean_difference": 1.45, "mean_absolute_difference_as_percent_of_the_mean_size": 5.3, "mean_absolute_difference_in_changes_between_members_as_percent_of_their_mean_size": 5.3}, "LDA against r²SCAN+rVV10": {"on_each_member's_sign": {"agree": 4, "disagree": 0}, "on_each_pair's_order": {"agree": 5, "disagree": 0, "too_close_to_tell": 1}, "mean_difference": -0.875, "mean_absolute_difference_as_percent_of_the_mean_size": 3.2, "mean_absolute_difference_in_changes_between_members_as_percent_of_their_mean_size": 27.0}}}, {"quantity": "the polar phase's e33, in C/m²", "methods_and_checks": ["DFT, for one domain at 0 K, from structures that the learned potential PET-MAD proposed. Each functional has its own relaxations. Signs are for an axis along the polarisation, as counted from the fluorite structure. This quantity wasn't checked against measurements in HfO2 or ZrO2."], "members": [{"member": "Si", "note": "In every method the polar cell lies 26 to 30% of the way from the pure phase to the tetragonal phase, so its piezoelectric constants can be far from an undistorted one's. The polar phase's ions don't respond linearly to fields of ±1 MV/cm in r²SCAN+rVV10, so its linear values may hold only for much smaller ones.", "r²SCAN+rVV10": -2.5, "r²SCAN": -1.96}, {"member": "Ge", "r²SCAN+rVV10": -2.97, "r²SCAN": -2.7, "PBEsol": -2.85, "LDA": -3.1}, {"member": "Ce", "r²SCAN+rVV10": -2.3, "r²SCAN": -2.0, "PBEsol": -2.17, "LDA": -2.54}, {"member": "Ti", "r²SCAN+rVV10": -2.28, "r²SCAN": -2.07, "PBEsol": -2.12, "LDA": -2.43}, {"member": "Sn", "r²SCAN+rVV10": -2.32, "r²SCAN": -2.12, "PBEsol": -2.19, "LDA": -2.47}], "agreement": {"margin": 0.015, "all methods": {"on_each_member's_sign": {"agree": 5, "disagree": 0}, "on_each_pair's_order": {"agree": 5, "disagree": 5}}, "r²SCAN against r²SCAN+rVV10": {"on_each_member's_sign": {"agree": 5, "disagree": 0}, "on_each_pair's_order": {"agree": 6, "disagree": 4}, "mean_difference": 0.304, "mean_absolute_difference_as_percent_of_the_mean_size": 12.3, "mean_absolute_difference_in_changes_between_members_as_percent_of_their_mean_size": 48.7}, "PBEsol against r²SCAN+rVV10": {"on_each_member's_sign": {"agree": 4, "disagree": 0}, "on_each_pair's_order": {"agree": 6, "disagree": 0}, "mean_difference": 0.135, "mean_absolute_difference_as_percent_of_the_mean_size": 5.5, "mean_absolute_difference_in_changes_between_members_as_percent_of_their_mean_size": 5.7}, "LDA against r²SCAN+rVV10": {"on_each_member's_sign": {"agree": 4, "disagree": 0}, "on_each_pair's_order": {"agree": 5, "disagree": 1}, "mean_difference": -0.168, "mean_absolute_difference_as_percent_of_the_mean_size": 6.8, "mean_absolute_difference_in_changes_between_members_as_percent_of_their_mean_size": 15.8}}}, {"quantity": "the polar phase's d33 with its plane clamped, in pm/V", "methods_and_checks": ["DFT, for one domain at 0 K, from structures that the learned potential PET-MAD proposed. Each functional has its own relaxations. Signs are for an axis along the polarisation, as counted from the fluorite structure. This quantity wasn't checked against measurements in HfO2 or ZrO2."], "members": [{"member": "Si", "note": "In every method the polar cell lies 26 to 30% of the way from the pure phase to the tetragonal phase, so its piezoelectric constants can be far from an undistorted one's. The polar phase's ions don't respond linearly to fields of ±1 MV/cm in r²SCAN+rVV10, so its linear values may hold only for much smaller ones.", "r²SCAN+rVV10": -12.99, "r²SCAN": -14.07}, {"member": "Ge", "r²SCAN+rVV10": -12.95, "r²SCAN": -16.82, "PBEsol": -13.67, "LDA": -7.94}, {"member": "Ce", "r²SCAN+rVV10": -4.53, "r²SCAN": -4.93, "PBEsol": -4.42, "LDA": -4.0}, {"member": "Ti", "r²SCAN+rVV10": -3.06, "r²SCAN": -3.44, "PBEsol": -2.84, "LDA": -2.54}, {"member": "Sn", "r²SCAN+rVV10": -3.55, "r²SCAN": -3.91, "PBEsol": -3.5, "LDA": -3.12}], "agreement": {"margin": 0.05, "all methods": {"on_each_member's_sign": {"agree": 5, "disagree": 0}, "on_each_pair's_order": {"agree": 9, "disagree": 0, "too_close_to_tell": 1}}, "r²SCAN against r²SCAN+rVV10": {"on_each_member's_sign": {"agree": 5, "disagree": 0}, "on_each_pair's_order": {"agree": 9, "disagree": 0, "too_close_to_tell": 1}, "mean_difference": -1.22, "mean_absolute_difference_as_percent_of_the_mean_size": 16.4, "mean_absolute_difference_in_changes_between_members_as_percent_of_their_mean_size": 26.4}, "PBEsol against r²SCAN+rVV10": {"on_each_member's_sign": {"agree": 4, "disagree": 0}, "on_each_pair's_order": {"agree": 6, "disagree": 0}, "mean_difference": -0.085, "mean_absolute_difference_as_percent_of_the_mean_size": 4.6, "mean_absolute_difference_in_changes_between_members_as_percent_of_their_mean_size": 9.4}, "LDA against r²SCAN+rVV10": {"on_each_member's_sign": {"agree": 4, "disagree": 0}, "on_each_pair's_order": {"agree": 6, "disagree": 0}, "mean_difference": 1.62, "mean_absolute_difference_as_percent_of_the_mean_size": 26.9, "mean_absolute_difference_in_changes_between_members_as_percent_of_their_mean_size": 44.9}}}, {"quantity": "the tetragonal phase's static permittivity normal to the film, with its fourfold axis at about 55° to the film's normal", "methods_and_checks": ["DFT, for one domain at 0 K, from structures that the learned potential PET-MAD proposed. Each functional has its own relaxations. Against measurements, the static permittivity of stress-free cells in r²SCAN+rVV10 had errors of −31 to +145% (8 values) in HfO2 and its alloys and −11 to +27% (6 values) in ZrO2 and its alloys."], "members": [{"member": "Si", "note": "In r²SCAN the tetragonal cell has distorted with the cell's own period, and only 73% of the Hf and Zr that could have eight bonds keep them. That can halve its permittivity.", "r²SCAN+rVV10": 112.3, "PBEsol": 362.2, "LDA": 50.5}, {"member": "Ge", "note": "In r²SCAN the tetragonal cell has distorted with the cell's own period, and only 73% of the Hf and Zr that could have eight bonds keep them. That can halve its permittivity.", "r²SCAN+rVV10": 60.4, "r²SCAN": 80.9, "PBEsol": 65.1, "LDA": 44.9}, {"member": "Ce", "note": "In r²SCAN the tetragonal cell has distorted with the cell's own period, and only 13% of the Hf and Zr that could have eight bonds keep them. That can halve its permittivity. The other methods are in a less distorted form.", "r²SCAN+rVV10": 62.2, "r²SCAN": 20.6, "PBEsol": 66.2, "LDA": 47.2}, {"member": "Ti", "note": "Its own record lists a doubt. The tetragonal phase's ions don't respond linearly to fields of ±1 MV/cm in r²SCAN+rVV10, so its linear values may hold only for much smaller ones.", "r²SCAN+rVV10": 53.5, "r²SCAN": 53.2, "PBEsol": 57.4, "LDA": 50.1}, {"member": "Sn", "note": "In r²SCAN and PBEsol the tetragonal cell has distorted with the cell's own period, and only 0 to 40% of the Hf and Zr that could have eight bonds keep them. That can halve its permittivity. The other methods are in a less distorted form.", "r²SCAN+rVV10": 72.1, "r²SCAN": 72.5, "PBEsol": 18.3, "LDA": 59.9}], "agreement": {"margin": 0.5, "all methods": {"on_each_member's_sign": {"agree": 5, "disagree": 0}, "on_each_pair's_order": {"agree": 2, "disagree": 7, "too_close_to_tell": 1}}, "PBEsol against r²SCAN+rVV10": {"on_each_member's_sign": {"agree": 5, "disagree": 0}, "on_each_pair's_order": {"agree": 7, "disagree": 3}, "mean_difference": 41.7, "mean_absolute_difference_as_percent_of_the_mean_size": 87.7, "mean_absolute_difference_in_changes_between_members_as_percent_of_their_mean_size": 470.4}, "LDA against r²SCAN+rVV10": {"on_each_member's_sign": {"agree": 5, "disagree": 0}, "on_each_pair's_order": {"agree": 6, "disagree": 3, "too_close_to_tell": 1}, "mean_difference": -21.6, "mean_absolute_difference_as_percent_of_the_mean_size": 29.9, "mean_absolute_difference_in_changes_between_members_as_percent_of_their_mean_size": 92.9}, "r²SCAN against r²SCAN+rVV10": {"on_each_member's_sign": {"agree": 4, "disagree": 0}, "on_each_pair's_order": {"agree": 3, "disagree": 3}, "mean_difference": -5.25, "mean_absolute_difference_as_percent_of_the_mean_size": 25.3, "mean_absolute_difference_in_changes_between_members_as_percent_of_their_mean_size": 324.7}}}, {"quantity": "the monoclinic phase's static permittivity normal to the film, with its long axis (when stress-free) at about 55° to the film's normal, its twofold axis at about 55° to the film's normal and the normal within its acute angle", "methods_and_checks": ["DFT, for one domain at 0 K, from structures that the learned potential PET-MAD proposed. Each functional has its own relaxations. Against measurements, the static permittivity of stress-free cells in r²SCAN+rVV10 had errors of −31 to +145% (8 values) in HfO2 and its alloys and −11 to +27% (6 values) in ZrO2 and its alloys."], "members": [{"member": "Si", "note": "In every method the monoclinic cell lies 36 to 42% of the way from the pure phase to the tetragonal phase, so its permittivity can be far from an undistorted one's.", "r²SCAN+rVV10": 20.1, "r²SCAN": 20.2, "PBEsol": 20.8}, {"member": "Ge", "note": "In every method the monoclinic cell lies 38 to 44% of the way from the pure phase to the tetragonal phase, so its permittivity can be far from an undistorted one's.", "r²SCAN+rVV10": 20.2, "r²SCAN": 20.2, "PBEsol": 21.0}, {"member": "Ti", "note": "In every method the monoclinic cell lies 37 to 44% of the way from the pure phase to the tetragonal phase, so its permittivity can be far from an undistorted one's.", "r²SCAN+rVV10": 21.4, "r²SCAN": 21.5, "PBEsol": 22.3}, {"member": "Sn", "note": "In every method the monoclinic cell lies 38 to 44% of the way from the pure phase to the tetragonal phase, so its permittivity can be far from an undistorted one's.", "r²SCAN+rVV10": 21.0, "r²SCAN": 20.9, "PBEsol": 21.7}], "agreement": {"margin": 0.2, "all methods": {"on_each_member's_sign": {"agree": 4, "disagree": 0}, "on_each_pair's_order": {"agree": 5, "disagree": 0, "too_close_to_tell": 1}}, "r²SCAN against r²SCAN+rVV10": {"on_each_member's_sign": {"agree": 4, "disagree": 0}, "on_each_pair's_order": {"agree": 5, "disagree": 0, "too_close_to_tell": 1}, "mean_difference": 0.025, "mean_absolute_difference_as_percent_of_the_mean_size": 0.4, "mean_absolute_difference_in_changes_between_members_as_percent_of_their_mean_size": 14.9}, "PBEsol against r²SCAN+rVV10": {"on_each_member's_sign": {"agree": 4, "disagree": 0}, "on_each_pair's_order": {"agree": 5, "disagree": 0, "too_close_to_tell": 1}, "mean_difference": 0.775, "mean_absolute_difference_as_percent_of_the_mean_size": 3.7, "mean_absolute_difference_in_changes_between_members_as_percent_of_their_mean_size": 14.9}}}]}